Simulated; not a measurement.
{"formula": "Ag2PdSnF8", "space_group": "P-1", "property": "refractive index and optical absorption", "method": {"name": "r²SCAN by independent particles, moved to HSE06's gap, without excitons, local fields, phonons or spin–orbit coupling", "program": "dft", "known_error": "In our tests on 54 crystals with direct gaps over 1.2 eV, it missed the refractive index measured below the gap by 3% on average, while Abbe numbers were about a quarter too high, and absorption near the edge was often only half the measured."}, "notes": ["If this gap lies between the filled and the empty d levels of Pd, excitations within that shell can absorb light far below it.", "The onsets share the error of HSE06's gap. We have no test on such crystals, and in our tests on nine compounds of Pd, Pt or Ir without moments, none an oxide, fluoride or chloride, HSE06 missed the measured gap by 0.3 eV on average, either way.", "Coordinates of k are in the reciprocal axes of the conventional cell.", "The remaining notes are on the crystal's structure and ground state.", "r²SCAN puts Cu's and Ag's filled d levels too high, so such a compound's gap is typically 1 to 2 eV too narrow, and can close."], "caution": "Some of these results are doubtful; see the notes after them.", "values": {"refractive_index_at_long_wavelengths": 1.67, "electronic_permittivity": 2.8, "refractive_index_at_589_nm": 1.73, "refractive_index_at_589_nm_by_polarisation": {"at 43° from b": 1.61, "at 23° from c": 1.67, "at 48° from a": 1.9}, "birefringence_at_long_wavelengths": 0.214, "birefringence_at_589_nm": 0.289, "abbe_number": 13, "onset_of_direct_absorption_at_1_per_μm_eV": 3.03, "onset_above_band_gap_eV": 0.05, "onset_of_direct_absorption_at_10_per_μm_eV": 3.51, "direct_absorption_at_589_nm_per_μm": 0, "efficiency_of_an_ideal_solar_cell_0.5_μm_thick_by_direct_absorption_percent": 4.1}, "structure": {"cell": {"a": 4.857, "b": 5.251, "c": 7.202, "alpha": 84.71, "beta": 87.82, "gamma": 85.19}, "sites": [["Ag", "2i", 0.4342, 0.5109, 0.7518], ["Pd", "1a", 0, 0, 0], ["Sn", "1b", 0, 0, 0.5], ["F", "2i", 0.1357, 0.1256, 0.7376], ["F", "2i", 0.1197, 0.2972, 0.3445], ["F", "2i", 0.3076, 0.7352, 1.0121], ["F", "2i", 0.3519, 0.7965, 0.461]], "relaxed_in": "r²SCAN", "starting_structure": "a calculated one from the Alexandria database"}, "ground_state": {"method": "r²SCAN", "program": "dft", "energy_above_hull_meV_per_atom": 48, "magnetic_order": "none"}, "notes_on_the_results": {"notes": ["Every transition is moved up by 1.64 eV, which makes the least direct gap 2.97 eV, as in HSE06. That is also its band gap.", "The transition across r²SCAN's least direct gap, at the zone-boundary point k = (0.5, 0.5, 0), is forbidden or nearly so: its Kane energy 2|p|²/m is under 0.01 eV. No transition at that point up to 3.0 eV higher has a mean Kane energy of 1 eV.", "Some polarisation reaches 1 per μm at 2.99 eV, and at 3.42 eV all of them do, a spread of 0.43 eV. The first polarisation lies at 40° from c and the last at 36° from a, 68° apart.", "Up to 10 eV, the mean ε₂, smoothed, has peaks of 2.7 at 3.7 eV, 1.6 at 7.4 eV and 1.9 at 8.3 eV.", "Sunlight (AM1.5G) offers 2.0 mA/cm² above the band gap of 2.97 eV, of which a film 500 nm thick on a mirror, with no reflection at its front, absorbs 1.7. With only the radiative loss of a perfect absorber with that gap, a film's efficiency would be 4.1%. That is as uncertain as the absorption near the edge.", "The shift exceeds the gap that it corrects, so the strength of the absorption near the edge is uncertain."]}, "run_times": {"this_property": ["HSE06 single point with band energies (12 atoms, 90 k-points, bands at 8 k-points): 53 s on 16 vCPUs (AMD EPYC).", "r²SCAN single point with independent-particle optics, 2 runs (12 atoms, 90 k-points): 19 s (1 k-point for the optics, 22 empty bands) and 4.4 min (44 empty bands) on 4 vCPUs (AMD EPYC).", "Together these used 33 vCPU-minutes."]}}